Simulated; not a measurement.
{"formula": "Y4SiS3", "space_group": "I4/mmm", "property": "relaxed structure and formation energy", "method": {"name": "r²SCAN", "program": "dft", "known_error": "On compounds other than oxides and halides in our tests, it missed measured formation enthalpies by 0.06 eV per atom and volumes by 1.6% on average. Its competing phases and elements may have used any of our builds. Put on one zero, their energies agreed within 0.13 meV per atom in nine of ten, but about one magnetic run in fifty ended in another state."}, "notes": ["A learned potential took the relaxation's first steps, and DFT finished it. No distortion of lower symmetry was looked for, except any that an order of spins or orbitals brings, so the crystal may be unstable against one.", "The hull is built from a list of measured and predicted phases of these elements, in the same method. Most of those were relaxed by a learned potential and then loosely by DFT, which in a few left the potential's cell as it was.", "In our tests the cohesive energies of 22 transition metals missed by 0.4 eV per atom on average, and a compound carries its elements' errors in proportion.", "The states at the Fermi level are averaged over about 0.1 eV.", "A label such as Y1 counts that element's sites, in the structure's order.", "The formation energy is relative to hcp Y (ferromagnetic in r²SCAN, unlike the real metal; the moments lower that metal by about 40 meV per Y atom), diamond Si and orthorhombic S₈.", "Our list of phases has no other structure of this formula, so none was compared.", "The relaxed crystal is itself among the listed phases, one from the Materials Project."], "values": {"formation_energy_eV_per_atom": -1.995, "energy_above_hull_meV_per_atom": 0, "cohesive_energy_eV_per_atom": 5.75, "band_gap_eV": 0.0, "states_at_fermi_level_per_eV_per_atom": 0.31, "unenhanced_sommerfeld_coefficient_mJ_per_K2_per_mol_of_atoms": 0.74, "density_g_per_cm3": 4.49, "volume_Å3_per_atom": 22.19, "magnetic_order": "none", "dimensions_of_bonding": 3, "is_polar": false, "nearest_neighbours_Å": {"Y–Si": 2.78, "Y–S": 2.81}, "neighbours": {"Y1": "2 Si at 2.81 Å and 4 S (2 at 2.81 and 2 at 2.82 Å)", "Y2": "1 Si at 2.78 Å and 5 S (4 at 2.81 and 1 at 2.85 Å)", "Si": "6 Y (2 at 2.78 and 4 at 2.81 Å) [octahedron]", "S1": "6 Y (4 at 2.81 and 2 at 2.85 Å)", "S2": "6 Y (4 at 2.81 and 2 at 2.82 Å)"}, "shortest_distances_of_other_pairs_Å": {"Y–Y": 3.95}, "lowest_mixture_of_other_formulas": [{"formula": "Y5SiS4", "space_group": "I4/m", "share_of_atoms": 0.625, "formation_energy_eV_per_atom": -2.05, "structure_is_from": "Alexandria"}, {"formula": "Y3SiS2", "space_group": "Immm", "share_of_atoms": 0.375, "formation_energy_eV_per_atom": -1.88, "structure_is_from": "the Materials Project"}], "energy_above_that_mixture_meV_per_atom": -9}, "structure": {"cell": {"a": 5.614, "c": 11.264}, "sites": [["Y", "4c", 0, 0.5, 0], ["Y", "4e", 0, 0, 0.247], ["Si", "2a", 0, 0, 0], ["S", "2b", 0, 0, 0.5], ["S", "4d", 0, 0.5, 0.25]], "relaxed_in": "r²SCAN", "before_relaxation": {"source": "a calculated one from the Materials Project", "space_group": "I4/mmm", "cell": {"a": 5.611, "c": 11.273}, "sites": [["Y", "4c", 0, 0.5, 0], ["Y", "4e", 0, 0, 0.2469], ["Si", "2a", 0, 0, 0], ["S", "2b", 0, 0, 0.5], ["S", "4d", 0, 0.5, 0.25]]}}, "notes_on_the_results": {"notes": ["Through its 4 S, Y1 shares edges with 4 Y, and corners with 12 Y (Y–S–Y 89 to 180°). Through its 5 S, Y2 shares edges with 8 Y, and corners with 9 Y (Y–S–Y 89 to 180°). That count leaves out Si.", "No lower state came from starting with parallel spins."]}, "run_times": {"relaxation_and_ground_state": ["r²SCAN single point, 5 runs (8 atoms): from 9 s (75 k-points, spin-polarised) to 14 s (600 k-points) on 4 vCPUs (AMD EPYC), summing to 53 s.", "r²SCAN relaxation (8 atoms, 200 k-points, 5 steps): 13 s on 4 vCPUs (AMD EPYC).", "r²SCAN relaxation (8 atoms, 600 k-points, 4 steps): 13 s on 16 vCPUs (AMD EPYC).", "r²SCAN single point with band energies (8 atoms, 245 k-points, bands at 114 k-points): 22 s on 4 vCPUs (AMD EPYC).", "Together these used 9.3 vCPU-minutes."]}}